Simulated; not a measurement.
{"formula": "Sr2In3Al", "space_group": "P3m1", "property": "relaxed structure and formation energy", "method": {"name": "r²SCAN", "program": "dft", "known_error": "On alloys and other crystals with few anions or none in our tests, it missed measured formation enthalpies by 0.05 eV per atom and volumes by 1.5% on average. Its competing phases and elements may have used any of our builds. Put on one zero, their energies agreed within 0.13 meV per atom in nine of ten, but about one magnetic run in fifty ended in another state."}, "notes": ["A learned potential took the relaxation's first steps, and DFT finished it. No distortion of lower symmetry was looked for, except any that an order of spins or orbitals brings, so the crystal may be unstable against one.", "The hull is built from a list of measured and predicted phases of these elements, in the same method. Most of those were relaxed by a learned potential and then loosely by DFT, which in a few left the potential's cell as it was.", "The states at the Fermi level are averaged over about 0.1 eV.", "A label such as Sr1 counts that element's sites, in the structure's order.", "The formation energy is relative to fcc Sr (ferromagnetic in r²SCAN, unlike the real metal; the moments lower that metal by about 8 meV per Sr atom), tetragonal In and fcc Al.", "Our list of phases has no other structure of this formula, so none was compared.", "The relaxed crystal is itself among the listed phases, one from the Materials Project."], "structure": {"cell": {"a": 4.964, "c": 8.06}, "sites": [["Sr", "1a", 0, 0, 0], ["Sr", "1a", 0, 0, 0.4952], ["In", "1b", "1/3", "2/3", 0.2115], ["In", "1b", "1/3", "2/3", 0.7934], ["In", "1c", "2/3", "1/3", 0.6951], ["Al", "1c", "2/3", "1/3", 0.297]], "relaxed_in": "r²SCAN", "before_relaxation": {"source": "a calculated one from the Materials Project", "space_group": "P3m1", "cell": {"a": 4.966, "c": 8.057}, "sites": [["Sr", "1a", 0, 0, 0], ["Sr", "1a", 0, 0, 0.4949], ["In", "1b", "1/3", "2/3", 0.2113], ["In", "1b", "1/3", "2/3", 0.7937], ["In", "1c", "2/3", "1/3", 0.6953], ["Al", "1c", "2/3", "1/3", 0.2965]]}}, "values": {"formation_energy_eV_per_atom": -0.525, "energy_above_hull_meV_per_atom": 16, "cohesive_energy_eV_per_atom": 2.92, "band_gap_eV": 0.0, "states_at_fermi_level_per_eV_per_atom": 0.1, "unenhanced_sommerfeld_coefficient_mJ_per_K2_per_mol_of_atoms": 0.24, "density_g_per_cm3": 5.28, "volume_Å3_per_atom": 28.66, "magnetic_order": "none", "dimensions_of_bonding": 3, "is_polar": true, "nearest_neighbours_Å": {"In–Al": 2.95, "In–In": 2.97, "Sr–Al": 3.28, "Sr–In": 3.29}, "neighbours": {"Sr1": "9 In (3 at 3.31, 3 at 3.33 and 3 at 3.78 Å), 3 Al at 3.73 Å and 2 Sr at 3.99 and 4.07 Å", "Sr2": "3 Al at 3.28 Å, 9 In (3 at 3.29, 3 at 3.67 and 3 at 3.74 Å) and 2 Sr at 3.99 and 4.07 Å", "In1": "3 Al at 2.95 Å, 6 Sr (3 at 3.33 and 3 at 3.67 Å) and 1 In at 3.37 Å", "In2": "4 In (3 at 2.97 and 1 at 3.37 Å) and 6 Sr (3 at 3.31 and 3 at 3.74 Å)", "In3": "3 In at 2.97 Å, 1 Al at 3.21 Å and 6 Sr (3 at 3.29 and 3 at 3.78 Å)", "Al": "4 In (3 at 2.95 and 1 at 3.21 Å) and 6 Sr (3 at 3.28 and 3 at 3.73 Å)"}, "lowest_mixture_of_other_formulas": [{"formula": "SrIn2", "space_group": "P6_3/mmc", "share_of_atoms": 0.75, "formation_energy_eV_per_atom": -0.621, "structure_is_from": "the Materials Project"}, {"formula": "SrAl2", "space_group": "Imma", "share_of_atoms": 0.25, "formation_energy_eV_per_atom": -0.3, "structure_is_from": "the Materials Project"}], "energy_above_that_mixture_meV_per_atom": 16}, "notes_on_the_results": {"notes": ["No moments survive from a start with parallel spins.", "It has no gap, as the valence and conduction bands overlap, by at least 0.68 eV."]}, "run_times": {"relaxation_and_ground_state": ["The learned potential PET-MAD, first guess at the structure, which DFT may not use (6 atoms): 9 s on 4 vCPUs (AMD EPYC).", "r²SCAN single point, 3 runs (6 atoms): from 10 s (240 k-points, light settings) to 12 s (600 k-points) on 4 vCPUs (Intel Xeon), summing to 34 s.", "r²SCAN single point (6 atoms, 240 k-points, spin-polarised, light settings): 3 s on one H100 GPU.", "r²SCAN relaxation (6 atoms, 288 k-points, 7 steps): 23 s on 4 vCPUs (Intel Xeon 6975P-C).", "r²SCAN single point with band energies, 4 runs (6 atoms, 320 k-points): from 6 s (bands at 9 k-points) to 44 s (bands at 540 k-points) on 4 vCPUs, summing to 69 s.", "Together these used 9.0 vCPU-minutes and 3 s of an H100."]}}